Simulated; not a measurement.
{"material": "amorphous Si₆₅Na₂₂Ba₁₃ oxide", "nominal_atomic_percent": {"Ba": 5.12, "Na": 8.66, "O": 60.63, "Si": 25.59}, "how_its_cells_were_made": "The learned potential PET-MAD-S 1.6 cooled 6 melts of about 99 atoms (starting temperature 3700 to 4200 K) at 81 to 93 K/ps, with its pressure corrected to DFT's, to 45% of their starting temperature, and then to 300 K in a few ps. VASP, in r²SCAN+rVV10 without spin, then relaxed each glass's atoms and volume at 0 K. Springs kept the hot anions from pairing. So fast a quench leaves more disorder than a real glass has, and the composition may really crystallise or unmix.", "cell": "Number 2 of 6. One cell's values scatter about the glass's.", "atoms_in_the_cell": {"Ba": 5, "Na": 8, "O": 59, "Si": 25}, "structure": {"method": "A learned potential's quench, last relaxed in r²SCAN+rVV10 by our DFT code.", "cubic_cell_side_angstrom": 11.348, "positions_angstrom": {"Ba": [[4.43, 8.55, 9.74], [9.66, 4.51, 4.61], [9.69, 4.13, 8.25], [3.02, 10.28, 5.82], [8.13, 3.16, 0.58]], "Na": [[0.11, 1.41, 5.65], [6.57, 9.91, 1.45], [4.34, 0.92, 1.5], [4.81, 5.44, 7.92], [7.41, 6.57, 6.85], [0.41, 8.2, 4.65], [2.17, 5.25, 9.58], [4.98, 0.62, 8.07]], "O": [[0.66, 1.33, 3.27], [0.32, 3.77, 6.34], [2.44, 10.77, 2.6], [8.99, 11.14, 6.11], [9.44, 2.35, 6.12], [2.42, 7.88, 5.82], [10.31, 7.39, 11.34], [4.7, 3.98, 4.44], [7.63, 7.66, 11.22], [0.07, 6.2, 3.77], [8.24, 5.15, 10.3], [11.14, 10.46, 2.18], [9.4, 6.59, 7.72], [2.66, 2.75, 5.64], [1.39, 5.79, 1.44], [10.26, 2.94, 10.39], [6.12, 6.67, 9.29], [5.0, 2.78, 6.77], [4.16, 8.95, 3.41], [2.68, 5.63, 3.71], [1.48, 7.37, 10.71], [2.13, 3.23, 8.22], [0.6, 6.69, 7.25], [3.08, 6.99, 8.32], [9.13, 9.65, 0.68], [5.63, 2.26, 0.24], [9.97, 2.92, 2.41], [6.02, 10.63, 5.27], [5.12, 6.42, 3.57], [4.13, 4.26, 10.6], [2.64, 5.21, 6.59], [3.68, 1.79, 9.81], [5.93, 2.98, 9.09], [6.16, 5.59, 0.4], [3.68, 6.56, 0.34], [11.04, 8.37, 8.97], [1.0, 3.8, 3.07], [7.25, 1.54, 7.37], [1.04, 1.39, 9.79], [10.33, 8.81, 6.55], [2.62, 0.58, 7.76], [8.93, 7.5, 2.22], [5.46, 8.13, 5.57], [4.27, 9.82, 0.85], [7.19, 4.3, 7.13], [6.73, 8.42, 3.23], [9.0, 9.12, 4.33], [7.66, 9.0, 6.66], [0.79, 2.33, 0.87], [0.77, 10.51, 4.66], [4.63, 1.32, 4.62], [4.31, 4.53, 1.93], [6.1, 0.24, 2.71], [10.36, 0.57, 0.06], [0.29, 9.66, 11.12], [7.33, 1.45, 4.77], [5.26, 9.8, 7.64], [8.13, 6.59, 4.62], [2.24, 8.29, 1.77]], "Si": [[10.56, 10.46, 0.69], [1.85, 3.78, 6.65], [2.23, 6.8, 6.96], [2.17, 7.01, 0.8], [0.17, 2.61, 2.36], [2.32, 1.69, 8.84], [8.3, 1.28, 6.08], [4.87, 2.78, 10.32], [3.33, 9.48, 2.08], [4.24, 2.72, 5.33], [4.17, 5.13, 3.44], [6.45, 2.99, 7.53], [6.12, 9.43, 6.36], [8.23, 7.82, 3.66], [5.34, 7.97, 3.95], [0.9, 11.07, 3.2], [11.29, 1.85, 10.9], [8.98, 8.0, 0.69], [10.62, 7.56, 7.61], [7.1, 6.23, 10.48], [1.21, 5.41, 3.05], [0.08, 8.19, 10.49], [4.61, 5.21, 0.5], [6.07, 0.56, 4.23], [9.03, 9.53, 5.91]]}}, "density": {"method": "The volume that VASP's r²SCAN+rVV10 gave after the learned potential's quench.", "known_error": "It was 4% from the measured density (root mean square) in 45 oxide glasses and dense films.", "g_per_cm3": 2.86}, "thermal_conductivity": {"method": "Calculated by the harmonic theory of Allen and Feldman, in r²SCAN+rVV10 without spin, by our plane-wave PAW DFT code. That relaxed the cell's atoms again at its volume, to 0.003 eV/Å, and found its force constants by perturbation theory, at 500 eV and Γ. They were interpolated to 4×4×4 wavevectors, with the long-ranged forces of the Born charges. A mode's diffusivity sums its couplings to the others by the heat flux, and we gave that sum's delta function a Gaussian's standard deviation of 1.3 meV, which is four spacings of the lower half of the modes. The modes have Bose–Einstein statistics, and the structure is frozen at every temperature. Anharmonicity, the long free paths of sound waves, any electrons' heat and a film's interfaces are left out.", "known_error": "It usually reads low, and it failed its check on films. For about 55 bulk oxide glasses at room temperature, it gave a median 0.8 of the measured value, and 0.65 to 1.1 for eight in ten. About a quarter of those were measured as diffusivities, which we multiplied by our own heat capacities. For 19 oxide and nitride films the median was 0.8 too, but that range was 0.5 to 1.6, and it predicted the changes between one laboratory's films no better than assuming none. In–Zn and In–Ga–Zn oxides read 0.45 to 0.75, and no oxide of Hf or Zr could be checked. Other temperatures are nearly unchecked, and the cold values can be much lower still, as Si₃N₄'s was at 100 K.", "cautions": ["Some of these results are doubtful; see the notes after them."], "at_300_k_w_per_m_k": 0.694, "along_x_y_and_z_at_300_k_w_per_m_k": [0.643, 0.736, 0.702], "by_temperature_w_per_m_k": {"100 K": 0.38, "150 K": 0.5, "200 K": 0.585, "250 K": 0.646, "300 K": 0.694, "400 K": 0.76, "500 K": 0.803, "600 K": 0.831}, "notes_on_the_results": {"cautions": ["In this cell, some interpolated modes away from Γ are imaginary, and are left out."]}}, "dielectric_response": {"method": "Perturbation theory in r²SCAN+rVV10 by our DFT code, on a shifted 2×2×2 mesh, with the ions' part from the harmonic modes at Γ. One soft mode can dominate that part in a cell.", "known_error": "These weren't themselves checked against measurements. In 356 oxide cells both constants were a median 2% above those of a method in VASP, whose static constant erred by about 25% against measured oxides. That one was 1.6 to 1.8 times too high for five of nine films with much La or Zr, and only 0.4 to 0.6 of the four highest measured constants, those of Nb₂O₅, SrTa₂O₆, LaLuO₃ and a bismuth borate.", "electronic_dielectric_constant": 2.35, "static_dielectric_constant": 6.44, "mean_born_charges_e": {"Ba": 2.54, "Na": 1.08, "O": -1.68, "Si": 3.12}}, "run_times": ["r²SCAN+rVV10 relaxation, perturbation theory with a field and Allen–Feldman sums in our DFT code (97 atoms): 533 s on 16 vCPUs (AMD EPYC)."]}